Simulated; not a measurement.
{"formula": "ScMg5", "space_group": "Cmmm", "property": "plasma frequency and Fermi velocity", "method": {"name": "r²SCAN", "program": "The DFT code and BoltzTraP2 26.3.1", "known_error": "In our tests on 28 metals, its plasma frequencies missed the measured ones by 13% in the median and were mostly too high, most of all in the magnets Fe and FeSn, at 1.7 and 2.6 times the measured."}, "notes": ["BoltzTraP2 interpolated the bands from 261 irreducible k-points. The sums over the Fermi surface are at 300 K, without spin–orbit coupling. The plasma frequency is Drude's, unscreened. All electrons are taken to have one mean free path λ, which isn't calculated. Correlations that make electrons heavier are left out."], "values": {"plasma_frequency_eV": 5.19, "rms_fermi_velocity_1e5_m_per_s": 6.4, "resistivity_times_mean_free_path_1e-16_ohm_m2": 12.3, "lowest_plasma_frequency_eV": 4.77, "highest_plasma_frequency_eV": 5.71, "resistivity_times_mean_free_path_along_best_axis_1e-16_ohm_m2": 10.3, "resistivity_times_mean_free_path_along_worst_axis_1e-16_ohm_m2": 15.4}, "structure": {"cell": {"a": 4.444, "b": 13.188, "c": 4.672}, "sites": [["Sc", "2a", 0, 0, 0], ["Mg", "2c", 0.5, 0, 0.5], ["Mg", "4i", 0, 0.3292, 0], ["Mg", "4j", 0, 0.1644, 0.5]], "relaxed_in": "r²SCAN", "starting_structure": "a calculated one from the Alexandria database"}, "ground_state": {"method": "r²SCAN", "program": "dft", "energy_above_hull_meV_per_atom": 9, "magnetic_order": "none"}, "notes_on_the_results": {"notes": ["The plasma frequency is 5.71 eV along a, 5.05 along c and 4.77 along b, with a root mean square of 5.19. On their own k-mesh, these sums have 0.57 states per eV and atom at the Fermi level.", "The resistivity times λ is 10.3 × 10⁻¹⁶ Ω m² along a, 12.4 along c and 15.4 along b, with a harmonic mean of 12.3."]}, "run_times": {"this_property": ["r²SCAN single point with band energies (6 atoms, 324 k-points, bands at 102 k-points): 10 s on 4 vCPUs (AMD EPYC).", "r²SCAN single point with band energies, 2 runs (6 atoms, 324 k-points): 6 s (bands at 261 k-points) and 7 s (bands at 320 k-points) on 16 vCPUs (AMD EPYC).", "BoltzTraP2, band interpolation and Boltzmann transport, 2 runs (6 atoms, 6 bands): 12 s (102 irreducible k-points) and 13 s (261 irreducible k-points) on 4 vCPUs (AMD EPYC).", "Together these used 5.8 vCPU-minutes."]}}